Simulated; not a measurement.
{"material": "amorphous Be₀.₆Ga₀.₄O₁.₂ on 4H-SiC", "family": "amorphous insulators on GaN and silicon carbide", "design": {"channel": "4H-SiC", "host": "Be", "guest": "Ga", "share": 0.4, "nitrogen": 0}, "what": "one cell of amorphous Be₀.₆Ga₀.₄O₁.₂", "formula": "Be36Ga24O72", "method": "Quenched from the melt with the learned potential PET-MAD, which also gave the vibrations, and relaxed with its cell in r²SCAN (our DFT code). The gap with vibrations is from one snapshot, so its difference from the gap at rest is noisy. A gap is at Γ. It passes over one filled level for every 20 anions, and up to as many empty ones that are spread over fewer than ten atoms. The optical permittivity is from r²SCAN in VASP.", "check_against_measurements": {"summary": "Barriers for holes were compared with 18 photoemission values from three groups, mostly of simple oxides on GaN. A change of insulator within one group's values was 0.63 eV off, against 1.03 eV for predicting no change, but among the metal oxides alone it was hardly better than predicting no change. Barriers for electrons failed the same check (1.6 eV off, no better than no change), and oxynitrides, the interface's own dipole and the other properties are unchecked.", "properties": {"barrier for holes": {"bar": "missed, with an error in a change of 0.63 eV, where 0.5 was allowed and predicting no change gives 1.03", "least_change_taken_as_resolved": "0.65 eV"}}, "failed": {"barrier for electrons": "an error in a change of 1.63 eV, against a bar of 0.50 and 1.60 for predicting no change"}}, "known_limit": "Against 12 measured cases on GaN and SiC, ten of this method's conduction edges were within about 0.8 eV, as often high as low. MgO's was about 3 eV too low, and that of an oxide of Al and Ti 1.5 eV too high. So a change in the barrier for electrons between insulators was no better than predicting none.", "caveats": ["By our own rule, a cell is partly crystallised if its cations' strongest Bragg peak is over half a perfect crystal's. Glassy ones have 0.15 to 0.4 of it, and some lie between.", "The hybrid's gaps of these glasses can miss those of real films by about 2 eV either way. Silica's is 9.9 eV against a measured 8.9 (Afanas'ev and Stesmans, 2000), and MgO's barriers on GaN are 2.3 eV for holes and 0.1 for electrons, against a measured 1.2 and 2.8 (Supardan and colleagues, 2019)."], "quench_ps": 15.3, "partly_crystallised": false, "density_g_cm3": 3.715, "optical_permittivity_zz": 2.955, "gap_ev": {"r2scan": 3.647, "hse06": 4.825, "dielectric_dependent_pbe0": 6.465, "dielectric_dependent_pbe0_with_vibrations": 6.09}, "cations": {"Be": {"anions_around": 3.5, "median_bond_angstrom": 1.592}, "Ga": {"anions_around": 4.292, "median_bond_angstrom": 1.872}}, "largest_force_left_ev_angstrom": 0.024, "structure_from_learned_potential": {"lattice_angstrom": [[11.276, 0.0, 0.0], [0.0, 11.276, 0.0], [0.0, 0.0, 11.276]], "sites_fractional": [["Be", 0.1654, 0.0384, 0.0833], ["Be", 0.9101, 0.4502, 0.911], ["Be", 0.8963, 0.6369, 0.7306], ["O", 0.1356, 0.6194, 0.4551], ["O", 0.384, 0.7832, 0.4564], ["Be", 0.6768, 0.1822, 0.0784], ["Be", 0.9459, 0.7961, 0.5521], ["Be", 0.3216, 0.3707, 0.1562], ["Ga", 0.3933, 0.1396, 0.024], ["O", 0.1914, 0.2243, 0.4678], ["O", 0.1437, 0.9537, 0.4863], ["Be", 0.8744, 0.4813, 0.5606], ["O", 0.5422, 0.1386, 0.0988], ["O", 0.6877, 0.2176, 0.6703], ["O", 0.8408, 0.5061, 0.0284], ["O", 0.6044, 0.0357, 0.5335], ["O", 0.0977, 0.9152, 0.054], ["O", 0.933, 0.1427, 0.8204], ["Be", 0.1089, 0.6424, 0.5867], ["Ga", 0.6309, 0.7595, 0.2217], ["Be", 0.3844, 0.7433, 0.32], ["O", 0.4024, 0.5136, 0.8014], ["Ga", 0.4172, 0.9309, 0.8292], ["O", 0.486, 0.1278, 0.6901], ["O", 0.2928, 0.8297, 0.8652], ["Be", 0.552, 0.043, 0.1957], ["Ga", 0.7519, 0.5294, 0.3422], ["O", 0.7803, 0.6607, 0.2417], ["O", 0.3083, 0.0294, 0.1097], ["Ga", 0.1173, 0.5937, 0.8232], ["O", 0.4426, 0.738, 0.0085], ["Ga", 0.5173, 0.3895, 0.0341], ["O", 0.8803, 0.8988, 0.6104], ["Be", 0.3581, 0.1704, 0.7477], ["Ga", 0.026, 0.2138, 0.9497], ["Ga", 0.2856, 0.9129, 0.4197], ["Ga", 0.7528, 0.8487, 0.7031], ["Ga", 0.4882, 0.7866, 0.5805], ["O", 0.6111, 0.4608, 0.7065], ["O", 0.5665, 0.5316, 0.9587], ["Be", 0.2007, 0.0782, 0.8326], ["Be", 0.4316, 0.5645, 0.2411], ["O", 0.6522, 0.7612, 0.6059], ["O", 0.1997, 0.4404, 0.1146], ["Ga", 0.1857, 0.5926, 0.1666], ["Be", 0.5535, 0.6586, 0.0056], ["O", 0.2303, 0.1325, 0.7062], ["O", 0.6339, 0.5378, 0.4434], ["O", 0.581, 0.0716, 0.3235], ["Be", 0.8686, 0.0135, 0.5386], ["Be", 0.9599, 0.9071, 0.0689], ["Be", 0.632, 0.0869, 0.6661], ["O", 0.205, 0.6964, 0.0441], ["Be", 0.4624, 0.0303, 0.5867], ["Ga", 0.3331, 0.3146, 0.444], ["Be", 0.0951, 0.7825, 0.0134], ["O", 0.9427, 0.7841, 0.4129], ["Be", 0.5343, 0.477, 0.8316], ["O", 0.4399, 0.9112, 0.6689], ["O", 0.811, 0.0168, 0.4156], ["Be", 0.7628, 0.4187, 0.0977], ["O", 0.0766, 0.7533, 0.8666], ["O", 0.7611, 0.1741, 0.194], ["Be", 0.3194, 0.4083, 0.8267], ["O", 0.3117, 0.4707, 0.5003], ["O", 0.371, 0.3019, 0.0326], ["Be", 0.3711, 0.9279, 0.1746], ["O", 0.9725, 0.2332, 0.3278], ["O", 0.5103, 0.9144, 0.1595], ["Be", 0.8464, 0.0823, 0.9375], ["Be", 0.9853, 0.0073, 0.8222], ["O", 0.8936, 0.5229, 0.4305], ["Be", 0.6894, 0.2888, 0.9034], ["Be", 0.9138, 0.8, 0.8966], ["O", 0.1629, 0.1353, 0.9577], ["O", 0.8982, 0.9497, 0.1885], ["O", 0.2845, 0.3056, 0.2823], ["Ga", 0.8466, 0.8835, 0.3265], ["O", 0.1113, 0.9721, 0.7975], ["O", 0.3575, 0.0816, 0.8699], ["O", 0.3632, 0.3104, 0.7393], ["O", 0.9866, 0.6862, 0.623], ["Be", 0.1622, 0.8545, 0.8314], ["O", 0.2004, 0.4609, 0.8779], ["O", 0.9412, 0.7624, 0.0354], ["O", 0.4735, 0.6314, 0.6146], ["O", 0.7569, 0.4108, 0.2327], ["O", 0.2986, 0.6006, 0.291], ["O", 0.7117, 0.1294, 0.938], ["Ga", 0.8503, 0.2352, 0.7056], ["Be", 0.3158, 0.7452, 0.9732], ["O", 0.9114, 0.1323, 0.5834], ["O", 0.9626, 0.5454, 0.819], ["Ga", 0.996, 0.6356, 0.3728], ["Ga", 0.8875, 0.2427, 0.4657], ["Ga", 0.9226, 0.1179, 0.2019], ["O", 0.901, 0.3529, 0.591], ["O", 0.8019, 0.3616, 0.8309], ["O", 0.3616, 0.0442, 0.4906], ["Ga", 0.1432, 0.2159, 0.3069], ["Ga", 0.8837, 0.6349, 0.1157], ["O", 0.4439, 0.4513, 0.1735], ["O", 0.2012, 0.6133, 0.6812], ["O", 0.6464, 0.7499, 0.0601], ["O", 0.309, 0.8521, 0.268], ["O", 0.4829, 0.2852, 0.5048], ["Ga", 0.5307, 0.2947, 0.6944], ["O", 0.027, 0.6142, 0.2141], ["Ga", 0.2068, 0.0853, 0.5575], ["Ga", 0.5927, 0.1831, 0.4422], ["O", 0.5502, 0.9336, 0.9231], ["Be", 0.6639, 0.9854, 0.4015], ["Be", 0.2521, 0.562, 0.4163], ["O", 0.1002, 0.1113, 0.193], ["O", 0.4976, 0.6787, 0.2667], ["Ga", 0.3469, 0.5413, 0.65], ["O", 0.6769, 0.3263, 0.0424], ["O", 0.6909, 0.9911, 0.7514], ["Be", 0.6476, 0.0189, 0.8789], ["O", 0.6838, 0.8564, 0.3392], ["Be", 0.5379, 0.8463, 0.0345], ["Be", 0.7479, 0.2808, 0.2747], ["Be", 0.7453, 0.451, 0.7398], ["O", 0.0157, 0.3706, 0.969], ["O", 0.9187, 0.139, 0.0401], ["Be", 0.1433, 0.4168, 0.9926], ["O", 0.5594, 0.3248, 0.8632], ["O", 0.8007, 0.5501, 0.6574], ["O", 0.8316, 0.7442, 0.8005], ["O", 0.7319, 0.2662, 0.4112], ["O", 0.8993, 0.9443, 0.9141], ["Ga", 0.6357, 0.5889, 0.5934]]}, "structure_after_r2scan": {"lattice_angstrom": [[10.989, 0.063, -0.127], [0.063, 11.304, -0.255], [-0.127, -0.255, 11.34]], "sites_fractional": [["Be", 0.1698, 0.036, 0.0791], ["Be", 0.9082, 0.4445, 0.9111], ["Be", 0.8905, 0.6321, 0.7362], ["O", 0.1342, 0.6241, 0.4615], ["O", 0.3764, 0.783, 0.4558], ["Be", 0.6806, 0.1814, 0.0721], ["Be", 0.9492, 0.8008, 0.5693], ["Be", 0.3232, 0.371, 0.1587], ["Ga", 0.3932, 0.1354, 0.021], ["O", 0.1915, 0.2363, 0.4678], ["O", 0.1272, 0.9657, 0.4736], ["Be", 0.8746, 0.4817, 0.5588], ["O", 0.5475, 0.1346, 0.0968], ["O", 0.6923, 0.2125, 0.6516], ["O", 0.8421, 0.5037, 0.0319], ["O", 0.5931, 0.032, 0.5305], ["O", 0.1006, 0.9107, 0.06], ["O", 0.9289, 0.1349, 0.8099], ["Be", 0.1047, 0.64, 0.5931], ["Ga", 0.6288, 0.7673, 0.2222], ["Be", 0.3816, 0.7456, 0.3185], ["O", 0.4002, 0.514, 0.8026], ["Ga", 0.4158, 0.9242, 0.826], ["O", 0.4822, 0.1325, 0.687], ["O", 0.2921, 0.8238, 0.8658], ["Be", 0.5607, 0.0469, 0.1962], ["Ga", 0.7442, 0.5328, 0.3439], ["O", 0.7785, 0.6616, 0.2491], ["O", 0.3153, 0.0241, 0.1049], ["Ga", 0.1156, 0.5901, 0.83], ["O", 0.4479, 0.7376, 0.0085], ["Ga", 0.516, 0.3882, 0.0336], ["O", 0.9011, 0.916, 0.639], ["Be", 0.3523, 0.1711, 0.7471], ["Ga", 0.0228, 0.1993, 0.944], ["Ga", 0.2757, 0.9163, 0.4173], ["Ga", 0.756, 0.8528, 0.7136], ["Ga", 0.4928, 0.7938, 0.5747], ["O", 0.6057, 0.4591, 0.704], ["O", 0.5684, 0.5267, 0.9627], ["Be", 0.1947, 0.0694, 0.8258], ["Be", 0.4336, 0.5663, 0.2451], ["O", 0.662, 0.7667, 0.599], ["O", 0.1962, 0.4391, 0.117], ["Ga", 0.1825, 0.5943, 0.1653], ["Be", 0.5592, 0.6551, 0.0076], ["O", 0.219, 0.1328, 0.7075], ["O", 0.624, 0.5407, 0.4445], ["O", 0.5883, 0.0789, 0.3248], ["Be", 0.8891, 0.0197, 0.5498], ["Be", 0.974, 0.8923, 0.1054], ["Be", 0.6267, 0.0862, 0.6613], ["O", 0.2049, 0.6895, 0.0396], ["Be", 0.4529, 0.0327, 0.5852], ["Ga", 0.3358, 0.3234, 0.4472], ["Be", 0.0959, 0.78, 0.0097], ["O", 0.9383, 0.7863, 0.4318], ["Be", 0.5345, 0.4724, 0.8334], ["O", 0.4314, 0.9149, 0.6653], ["O", 0.8095, 0.0185, 0.4389], ["Be", 0.7647, 0.4177, 0.0993], ["O", 0.0697, 0.7524, 0.8691], ["O", 0.7678, 0.177, 0.188], ["Be", 0.3132, 0.4108, 0.819], ["O", 0.3198, 0.4823, 0.5004], ["O", 0.3706, 0.2977, 0.0356], ["Be", 0.3777, 0.9272, 0.1742], ["O", 0.9768, 0.2389, 0.3233], ["O", 0.5217, 0.9137, 0.1597], ["Be", 0.8475, 0.0698, 0.9215], ["Be", 0.9693, 0.9856, 0.7783], ["O", 0.8918, 0.5247, 0.4322], ["Be", 0.689, 0.2852, 0.899], ["Be", 0.9066, 0.801, 0.8977], ["O", 0.1656, 0.1237, 0.9558], ["O", 0.9088, 0.9501, 0.2107], ["O", 0.2903, 0.3103, 0.2842], ["Ga", 0.8497, 0.8892, 0.3435], ["O", 0.1087, 0.9614, 0.7857], ["O", 0.3614, 0.0786, 0.864], ["O", 0.3535, 0.3105, 0.7329], ["O", 0.981, 0.6866, 0.6327], ["Be", 0.1581, 0.8477, 0.828], ["O", 0.1981, 0.4581, 0.8828], ["O", 0.9346, 0.7683, 0.0402], ["O", 0.4763, 0.6479, 0.6328], ["O", 0.7527, 0.4116, 0.233], ["O", 0.2974, 0.6058, 0.2931], ["O", 0.711, 0.1297, 0.9315], ["Ga", 0.8577, 0.2372, 0.7002], ["Be", 0.3178, 0.741, 0.9715], ["O", 0.9452, 0.1397, 0.5796], ["O", 0.9581, 0.5414, 0.8244], ["Ga", 0.9907, 0.6392, 0.3757], ["Ga", 0.9011, 0.2446, 0.4646], ["Ga", 0.9294, 0.1185, 0.195], ["O", 0.9069, 0.3566, 0.5916], ["O", 0.8003, 0.3591, 0.8262], ["O", 0.3492, 0.048, 0.4909], ["Ga", 0.1488, 0.2218, 0.3048], ["Ga", 0.872, 0.6419, 0.1153], ["O", 0.4466, 0.4526, 0.1749], ["O", 0.1965, 0.6091, 0.6888], ["O", 0.6583, 0.7445, 0.0621], ["O", 0.3123, 0.8567, 0.2656], ["O", 0.4878, 0.2901, 0.5097], ["Ga", 0.5241, 0.2967, 0.6873], ["O", 0.024, 0.6257, 0.2168], ["Ga", 0.1909, 0.0974, 0.5541], ["Ga", 0.6054, 0.1869, 0.452], ["O", 0.555, 0.9258, 0.9209], ["Be", 0.6587, 0.987, 0.4081], ["Be", 0.2555, 0.5725, 0.4194], ["O", 0.1077, 0.1145, 0.1884], ["O", 0.4982, 0.6828, 0.2648], ["Ga", 0.3507, 0.5512, 0.6539], ["O", 0.6796, 0.3238, 0.0383], ["O", 0.6779, 0.9924, 0.7461], ["Be", 0.643, 0.0188, 0.8753], ["O", 0.6839, 0.8606, 0.345], ["Be", 0.5464, 0.8444, 0.0309], ["Be", 0.7527, 0.2828, 0.2744], ["Be", 0.7427, 0.4467, 0.7355], ["O", 0.0136, 0.3574, 0.9645], ["O", 0.9233, 0.1145, 0.0321], ["Be", 0.1421, 0.4086, 0.9926], ["O", 0.5574, 0.3242, 0.8568], ["O", 0.7966, 0.5458, 0.6572], ["O", 0.8193, 0.7351, 0.8042], ["O", 0.7414, 0.2698, 0.4097], ["O", 0.8822, 0.9368, 0.8775], ["Ga", 0.6348, 0.5926, 0.5964]]}, "run_times": ["r²SCAN and HSE06 on the channel's crystal in our DFT code (8 atoms): 8 s on 16 vCPUs (Intel Xeon).", "melt, quench and vibrations of the glass with PET-MAD, 6 runs (132 atoms): 1,342 to 3,944 s each on 4 vCPUs (AMD EPYC, Intel Xeon).", "r²SCAN relaxation of the glass in our DFT code, 6 runs (132 atoms): 163 to 310 s each on 16 vCPUs (AMD EPYC, Intel Xeon).", "levels of the glass in our DFT code, once with HSE06 and twice with dielectric-dependent PBE0, 6 runs (132 atoms): 235 to 368 s each on 16 vCPUs (AMD EPYC).", "melt and quench of the insulator on the channel with PET-MAD, 10 runs (312 atoms): 1,111 to 2,030 s each on 16 vCPUs (AMD EPYC, Intel Xeon).", "r²SCAN relaxation of the stack in our DFT code, 10 runs (408 atoms): 154 to 511 s each on 16 vCPUs (AMD EPYC, Intel Xeon)."]}